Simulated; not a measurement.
{"material": "amorphous Ge₁₄S₆₇Se₁₉", "family": "infrared chalcogenide glasses", "design": {"base": "S", "second": "Ge", "second_percent": 14, "third": "Se", "third_percent": 19, "fourth": null, "fourth_percent": 0}, "nominal_atomic_percent": {"Ge": 14.0, "S": 67.0, "Se": 19.0}, "method": "One cell of this glass, which learned potentials quenched from the melt and DFT then relaxed. One cell's values scatter about the glass's. The melts were cooled under a load, which was chosen to bring six trial glasses near their measured densities. So fast a quench leaves more disorder than a real glass has, and the composition may really crystallise or unmix. VASP then calculated the cells in r²SCAN+rVV10 at one k-point, without spin. A cell counts as relaxed if no force is over 0.15 eV/Å. A learned potential proposes how the ions follow a strain or a field, and directions in which it slides are pinned. That can leave one cell's modulus a fifth too high. The moduli are Voigt's averages, an upper bound. Neighbours are counted within 0.4 Å of the sum of their covalent radii but not across four-membered rings, and their means are over the atoms. The mean bond length averages each kind of bond's median. The formation energy is from the elements' crystals and molecules, whose runs had their own cutoff and k-meshes, with no correction. The electrons' responses are plain r²SCAN's. The spectrum is of independent electrons on a finer mesh, with the empty bands raised by HSE06's shift. Tauc's line is fitted where α is 100,000 to 400,000 per cm. The index is at 1550 nm, from that spectrum alone. The index leaves out the defects' absorption, below the Tauc gap or under 0.25 eV in r²SCAN. A nearly gapless cell's index can be a fifth from the others'.", "check_against_measurements": {"summary": "Against measurements on chalcogenide films and glasses, this method's mean error, and its root-mean-square error in a change, were: density 3% low and 4% (32 cases, and 1 with no value); Young's modulus 14% low and 20% (32 cases); index 7% high and 11% (18 cases); dielectric constant κ 4% high and 24% (8 cases, and 2 with no value); Tauc gap 22% low and 29% (27 cases). Over amorphous materials of all sorts, they were 1% high and 2% for 50 bond lengths, and 1% high and 13% for 53 coordination numbers. Between like materials the Tauc gap did no better than predicting no change. There were too few cases to judge dielectric constant κ. No formation energy or thermal conductivity was compared.", "properties": {"density": {"bar": "met", "least_change_taken_as_resolved": "10%"}, "Young's modulus": {"bar": "missed, with an error in a change of 20%, against a bar of 13% and 44% for predicting no change", "least_change_taken_as_resolved": "22%"}, "refractive index": {"bar": "missed, with an error in a change of 11%, against a bar of 3.5% and 22% for predicting no change", "least_change_taken_as_resolved": "13%"}, "mean bond length": {"bar": "missed, with an error in a change of 2.7% among films, against a bar of 2% and 22% for predicting no change", "least_change_taken_as_resolved": "4%"}, "mean coordination number": {"bar": "missed, with an error in a change of 13% (15% among films), against a bar of 10% and 69% for predicting no change", "least_change_taken_as_resolved": "17%"}}, "failed": {"Tauc gap, between like materials": "an error in a change of 29%, against a bar of 9% and 24% for predicting no change"}}, "atoms_in_the_cell": {"Ge": 14, "S": 67, "Se": 19}, "density_g_per_cm3": 2.617, "youngs_modulus_gpa": 10.698, "mean_coordination": 2.28, "mean_bond_length_angstrom": 2.194, "formation_energy_ev_per_atom": -0.06, "bulk_modulus_gpa": 7.17, "shear_modulus_gpa": 4.274, "failures": [], "structure_from_the_learned_potential": {"cubic_cell_side_angstrom": 14.214, "positions_angstrom": {"Ge": [[8.828, 5.468, 13.613], [12.389, 12.199, 5.525], [6.536, 5.857, 2.164], [0.913, 2.831, 2.472], [9.147, 3.607, 2.152], [1.372, 9.044, 4.635], [2.949, 11.008, 3.2], [5.305, 13.1, 4.392], [4.073, 3.637, 3.251], [12.132, 3.553, 4.064], [8.524, 6.476, 10.917], [13.633, 0.217, 4.175], [7.539, 13.187, 1.321], [8.211, 11.539, 4.232]], "S": [[4.083, 11.159, 1.297], [9.219, 0.445, 1.247], [4.15, 9.158, 0.72], [9.072, 9.732, 5.207], [14.208, 2.583, 9.444], [0.212, 13.082, 5.807], [3.137, 6.387, 12.727], [3.928, 0.668, 9.781], [9.593, 7.288, 9.149], [5.655, 0.023, 6.297], [13.396, 8.008, 10.791], [4.325, 11.431, 10.76], [10.83, 9.584, 4.169], [8.177, 2.159, 0.72], [10.056, 10.462, 8.8], [12.313, 9.936, 5.515], [3.398, 7.54, 11.053], [0.761, 10.574, 3.122], [11.427, 5.343, 5.284], [3.866, 2.401, 1.371], [4.41, 5.793, 2.82], [2.157, 3.34, 0.697], [8.977, 7.555, 12.821], [3.177, 12.375, 7.923], [2.08, 3.503, 4.236], [3.425, 11.702, 12.568], [6.669, 7.555, 6.909], [3.579, 9.205, 4.326], [8.157, 14.176, 12.231], [10.16, 13.823, 12.531], [3.107, 12.96, 4.234], [14.098, 13.302, 13.444], [11.971, 13.101, 3.516], [10.945, 4.391, 7.045], [8.544, 11.345, 2.048], [3.155, 13.675, 13.131], [0.167, 4.617, 8.842], [13.119, 7.346, 1.135], [0.598, 0.63, 2.35], [2.828, 10.985, 9.397], [13.304, 4.069, 2.225], [13.045, 7.406, 3.201], [3.442, 6.91, 6.276], [8.62, 9.15, 9.266], [5.562, 2.904, 4.734], [6.355, 6.32, 10.468], [6.551, 5.624, 6.424], [6.093, 8.759, 0.374], [0.686, 7.918, 7.772], [9.19, 3.326, 6.865], [0.993, 9.701, 6.82], [10.328, 5.121, 0.98], [2.374, 14.126, 8.534], [5.869, 14.119, 2.47], [8.778, 13.612, 4.88], [12.449, 6.633, 11.875], [13.899, 11.527, 12.416], [13.85, 5.005, 12.195], [0.651, 7.0, 4.034], [1.343, 0.088, 12.399], [3.945, 4.51, 12.409], [6.123, 11.104, 4.824], [7.835, 4.703, 3.566], [10.396, 2.319, 3.444], [1.012, 4.525, 7.032], [12.721, 3.382, 12.422], [2.579, 3.386, 11.388]], "Se": [[6.626, 4.885, 0.011], [12.238, 2.638, 10.321], [4.581, 8.062, 7.708], [6.991, 12.612, 13.25], [11.318, 10.915, 10.587], [0.603, 9.966, 13.625], [9.132, 4.292, 11.563], [7.529, 4.285, 7.971], [7.163, 8.138, 2.236], [3.722, 2.819, 9.526], [3.233, 4.878, 7.181], [5.469, 8.294, 11.049], [12.697, 9.345, 0.383], [4.245, 1.659, 6.051], [8.997, 13.251, 7.024], [11.096, 13.252, 10.611], [11.34, 13.41, 7.282], [12.855, 7.811, 8.559], [13.228, 2.101, 5.545]]}}, "structure_relaxed_by_dft": {"cubic_cell_side_angstrom": 14.359, "positions_angstrom": {"Ge": [[8.954, 5.453, 13.688], [12.56, 12.411, 5.685], [6.607, 5.89, 2.104], [0.877, 2.829, 2.437], [9.225, 3.621, 2.136], [1.427, 9.024, 4.794], [3.004, 11.076, 3.401], [5.371, 13.205, 4.479], [4.079, 3.659, 3.126], [12.244, 3.595, 4.04], [8.61, 6.463, 10.966], [13.783, 0.244, 4.244], [7.546, 13.276, 1.404], [8.26, 11.59, 4.306]], "S": [[3.956, 11.214, 1.375], [9.219, 0.396, 1.338], [4.048, 9.214, 0.822], [9.181, 9.804, 5.257], [0.178, 2.722, 9.675], [0.238, 13.328, 5.933], [3.264, 6.295, 12.859], [4.384, 0.774, 9.673], [9.657, 7.346, 9.201], [5.809, 0.144, 6.249], [13.324, 8.336, 10.801], [4.465, 11.334, 11.018], [10.986, 9.833, 4.275], [8.176, 2.127, 0.797], [10.249, 10.51, 8.944], [12.395, 10.157, 5.703], [3.483, 7.374, 11.136], [0.797, 10.669, 3.407], [11.524, 5.372, 5.276], [3.814, 2.368, 1.286], [4.443, 5.815, 2.667], [2.096, 3.285, 0.615], [8.986, 7.554, 12.893], [3.608, 12.466, 8.062], [2.09, 3.552, 4.16], [3.371, 11.703, 12.688], [6.649, 7.659, 7.031], [3.638, 9.247, 4.482], [7.935, 14.341, 12.466], [9.961, 14.101, 12.619], [3.158, 13.047, 4.423], [14.13, 13.748, 12.931], [12.114, 13.236, 3.651], [11.045, 4.37, 7.012], [8.511, 11.389, 2.1], [3.107, 13.729, 13.007], [0.8, 4.632, 9.134], [13.054, 7.859, 1.325], [0.55, 0.616, 2.377], [3.091, 11.074, 9.481], [13.436, 4.135, 2.218], [13.142, 7.528, 3.354], [3.517, 6.814, 6.253], [8.746, 9.226, 9.327], [5.591, 2.952, 4.599], [6.445, 6.23, 10.491], [6.726, 5.761, 6.444], [5.976, 8.818, 0.37], [0.612, 7.726, 7.838], [9.251, 3.371, 6.81], [1.057, 9.552, 6.989], [10.459, 5.067, 0.908], [2.799, 14.259, 8.516], [5.789, 14.134, 2.475], [8.872, 13.651, 4.934], [12.562, 6.97, 12.044], [13.936, 11.726, 12.674], [14.019, 5.438, 12.387], [0.66, 7.043, 4.037], [1.462, 14.235, 11.888], [4.102, 4.422, 12.629], [6.165, 11.183, 4.928], [7.961, 4.828, 3.537], [10.492, 2.347, 3.448], [1.257, 4.422, 7.15], [12.958, 3.743, 12.506], [2.788, 3.151, 11.743]], "Se": [[6.769, 4.834, 14.351], [12.512, 3.083, 10.401], [4.527, 7.93, 7.822], [6.946, 12.672, 13.517], [11.335, 11.201, 10.759], [0.309, 10.876, 0.237], [9.274, 4.286, 11.625], [7.666, 4.346, 7.98], [7.165, 8.193, 2.158], [3.775, 2.842, 9.711], [3.436, 4.709, 6.959], [5.526, 8.203, 11.064], [12.623, 9.995, 1.048], [4.266, 1.639, 5.867], [9.137, 13.195, 7.076], [10.817, 13.509, 10.682], [11.429, 13.652, 7.36], [12.924, 7.781, 8.624], [13.377, 2.18, 5.54]]}}, "run_times": ["melt and quench on a learned NEP in LAMMPS, and an anneal on PET-MAD-S 1.6, 6 runs (100 atoms): 1,185 to 1,238 s each on 4 vCPUs (AMD EPYC).", "r²SCAN+rVV10 relaxation in VASP, 6 runs (100 atoms): 429 to 1,302 s each on 16 vCPUs (AMD EPYC).", "r²SCAN response to a field in VASP, 4 runs (100 atoms): 1,560 to 3,144 s each on 16 vCPUs (AMD EPYC).", "r²SCAN+rVV10 force constants in VASP, 4 runs (100 atoms): 415 to 992 s each on 16 vCPUs (AMD EPYC).", "r²SCAN+rVV10 elastic constants in VASP, 6 runs (100 atoms): 758 to 1,869 s each on 16 vCPUs (AMD EPYC, Intel Xeon).", "HSE06 levels in VASP, 4 runs (100 atoms): 142 to 182 s each on 16 vCPUs (AMD EPYC, Intel Xeon).", "r²SCAN optical spectrum in VASP, 4 runs (100 atoms): 429 to 731 s each on 16 vCPUs (AMD EPYC)."]}